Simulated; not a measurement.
{"material": "amorphous Al₅₈Sr₂₂Hf₂₀ oxide", "nominal_atomic_percent": {"Al": 23.29, "Hf": 8.03, "O": 59.84, "Sr": 8.84}, "how_its_cells_were_made": "The learned potential PET-MAD-S 1.6 cooled 6 melts of about 100 atoms (starting temperature 3600 to 4200 K) at 80 to 92 K/ps, with its pressure corrected to DFT's, to 45% of their starting temperature, and then to 300 K in a few ps. VASP, in r²SCAN+rVV10 without spin, then relaxed each glass's atoms and volume at 0 K. Springs kept the hot anions from pairing. So fast a quench leaves more disorder than a real glass has, and the composition may really crystallise or unmix.", "cell": "Number 4 of 6. One cell's values scatter about the glass's.", "atoms_in_the_cell": {"Al": 24, "Hf": 8, "O": 61, "Sr": 9}, "structure": {"method": "A learned potential's quench, last relaxed in r²SCAN+rVV10 by our DFT code.", "cubic_cell_side_angstrom": 11.044, "positions_angstrom": {"Al": [[10.57, 2.1, 6.15], [3.57, 6.24, 0.24], [10.13, 8.79, 9.22], [10.86, 8.9, 3.74], [5.15, 3.63, 4.82], [6.96, 5.72, 5.83], [2.66, 2.29, 7.92], [8.0, 2.91, 0.05], [0.44, 6.46, 10.53], [7.59, 10.74, 5.7], [3.8, 4.55, 9.21], [10.33, 10.45, 1.17], [4.83, 0.65, 6.36], [2.68, 5.01, 6.25], [10.3, 10.54, 6.46], [8.57, 0.38, 10.01], [4.32, 0.41, 3.9], [5.93, 3.07, 1.66], [9.4, 5.8, 3.77], [3.05, 3.83, 1.17], [0.53, 0.5, 8.69], [5.16, 8.32, 5.05], [1.87, 10.64, 2.25], [6.87, 9.13, 10.29]], "Hf": [[7.57, 8.44, 7.49], [8.84, 7.75, 1.63], [4.56, 7.25, 8.14], [10.83, 2.74, 2.26], [10.54, 3.24, 9.41], [1.92, 9.0, 10.38], [4.82, 9.22, 1.7], [7.3, 10.92, 2.18]], "O": [[2.97, 10.06, 0.92], [6.87, 8.95, 2.29], [7.32, 1.58, 10.01], [9.13, 1.03, 6.15], [5.3, 0.11, 2.53], [8.69, 5.59, 5.38], [0.22, 5.04, 9.54], [0.59, 0.84, 6.83], [4.09, 2.92, 8.8], [7.66, 0.32, 4.05], [5.96, 10.26, 0.18], [9.83, 2.81, 0.5], [1.59, 3.39, 2.06], [10.47, 7.18, 3.6], [5.94, 3.74, 3.27], [9.12, 7.53, 8.38], [9.85, 4.26, 3.05], [5.95, 6.67, 4.81], [9.64, 9.51, 2.53], [9.99, 1.12, 9.32], [1.95, 7.04, 0.29], [6.49, 3.98, 5.93], [10.81, 9.97, 8.08], [3.63, 5.36, 1.83], [4.31, 2.61, 1.11], [2.71, 0.58, 3.37], [0.42, 0.6, 1.78], [3.25, 8.37, 9.05], [8.79, 9.64, 6.43], [0.16, 9.64, 5.26], [8.58, 3.81, 9.56], [4.38, 10.38, 5.27], [8.14, 6.29, 2.66], [6.68, 6.54, 7.4], [2.08, 3.39, 6.7], [1.44, 6.03, 5.63], [10.16, 3.34, 7.35], [3.49, 0.81, 7.42], [8.28, 9.8, 9.33], [10.82, 2.27, 4.37], [3.47, 5.51, 7.74], [4.61, 7.6, 0.68], [2.79, 4.59, 10.64], [4.33, 8.35, 3.44], [8.76, 11.02, 0.67], [1.26, 9.1, 2.77], [1.28, 2.16, 9.07], [0.55, 7.74, 9.29], [10.84, 9.52, 10.84], [6.5, 0.62, 6.79], [10.14, 6.76, 0.54], [1.93, 10.69, 9.37], [6.04, 8.58, 8.84], [4.04, 7.93, 6.38], [6.59, 9.11, 5.78], [6.76, 4.14, 0.53], [4.67, 1.87, 4.96], [7.34, 1.97, 1.71], [3.7, 4.56, 4.88], [7.64, 7.82, 0.06], [4.81, 5.88, 9.83]], "Sr": [[8.11, 2.78, 4.18], [2.16, 6.77, 3.39], [10.64, 5.91, 7.14], [7.62, 2.54, 7.72], [5.81, 6.2, 2.52], [4.34, 0.89, 10.29], [7.4, 5.82, 9.87], [2.3, 9.65, 6.8], [2.19, 2.61, 4.45]]}}, "density": {"method": "The volume that VASP's r²SCAN+rVV10 gave after the learned potential's quench.", "known_error": "It was 4% from the measured density (root mean square) in 45 oxide glasses and dense films.", "g_per_cm3": 4.73}, "thermal_conductivity": {"method": "Calculated by the harmonic theory of Allen and Feldman, in r²SCAN+rVV10 without spin, by our plane-wave PAW DFT code. That relaxed the cell's atoms again at its volume, to 0.003 eV/Å, and found its force constants by perturbation theory, at 500 eV and Γ. They were interpolated to 4×4×4 wavevectors, with the long-ranged forces of the Born charges. A mode's diffusivity sums its couplings to the others by the heat flux, and we gave that sum's delta function a Gaussian's standard deviation of 1.2 meV, which is four spacings of the lower half of the modes. The modes have Bose–Einstein statistics, and the structure is frozen at every temperature. Anharmonicity, the long free paths of sound waves, any electrons' heat and a film's interfaces are left out.", "known_error": "It usually reads low, and it failed its check on films. For about 55 bulk oxide glasses at room temperature, it gave a median 0.8 of the measured value, and 0.65 to 1.1 for eight in ten. About a quarter of those were measured as diffusivities, which we multiplied by our own heat capacities. For 19 oxide and nitride films the median was 0.8 too, but that range was 0.5 to 1.6, and it predicted the changes between one laboratory's films no better than assuming none. In–Zn and In–Ga–Zn oxides read 0.45 to 0.75, and no oxide of Hf or Zr could be checked. Other temperatures are nearly unchecked, and the cold values can be much lower still, as Si₃N₄'s was at 100 K.", "at_300_k_w_per_m_k": 0.788, "along_x_y_and_z_at_300_k_w_per_m_k": [0.799, 0.791, 0.774], "by_temperature_w_per_m_k": {"100 K": 0.387, "150 K": 0.537, "200 K": 0.648, "250 K": 0.728, "300 K": 0.788, "400 K": 0.866, "500 K": 0.911, "600 K": 0.939}}, "dielectric_response": {"method": "Perturbation theory in r²SCAN+rVV10 by our DFT code, on a shifted 2×2×2 mesh, with the ions' part from the harmonic modes at Γ. One soft mode can dominate that part in a cell.", "known_error": "These weren't themselves checked against measurements. In 356 oxide cells both constants were a median 2% above those of a method in VASP, whose static constant erred by about 25% against measured oxides. That one was 1.6 to 1.8 times too high for five of nine films with much La or Zr, and only 0.4 to 0.6 of the four highest measured constants, those of Nb₂O₅, SrTa₂O₆, LaLuO₃ and a bismuth borate.", "electronic_dielectric_constant": 3.08, "static_dielectric_constant": 11.2, "mean_born_charges_e": {"Al": 2.69, "Hf": 4.45, "O": -2.01, "Sr": 2.47}}, "run_times": ["r²SCAN+rVV10 relaxation, perturbation theory with a field and Allen–Feldman sums in our DFT code (102 atoms): 534 s on 16 vCPUs (AMD EPYC)."]}